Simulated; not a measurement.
{"formula": "Cr2CoIr", "space_group": "Pmm2", "property": "Mössbauer parameters", "of": {"nucleus": "193Ir"}, "method": {"name": "r²SCAN", "program": "dft", "known_error": "These runs use the DFT code's usual PAW data, as the ground state did."}, "notes": ["The hyperfine field rests on the calculated magnetic order, leaves out its orbital and dipolar parts, which can be as large, and isn't given as a value. It has hardly been tested at this nucleus, and may be several times off.", "Spin–orbit coupling is left out, which can move the gradients at and beside Ir. In our tests it moved some heavy elements' by next to nothing, and Bi's in Bi₂Se₃ by over half.", "The gradients are those of the magnetic state, whose order, uneven filling of the orbitals or slight distortion can give a site a gradient or an asymmetry that the structure's symmetry forbids.", "Where the asymmetry is near 1, the signs and Vzz's axis say little.", "The remaining notes are on the crystal's structure and ground state.", "r²SCAN puts the magnetic metals Cr, Fe and Co too low in energy beside many of their compounds, so one that has been made can seem unstable, most of all where that element is among its competing phases.", "r²SCAN can give a metal moments that are too large, or that the real one lacks, and can choose the wrong order.", "r²SCAN's large moments on Cr made several metals' volumes over 5% too large in our tests."], "caution": "The crystal's structure or ground state is in some doubt; see the notes after the results.", "structure": {"cell": {"a": 2.693, "b": 4.196, "c": 4.544}, "sites": [["Cr", "1a", 0, 0, 0], ["Cr", "1b", 0, 0.5, 0.343], ["Co", "1c", 0.5, 0, 0.4918], ["Ir", "1d", 0.5, 0.5, 0.8348]], "relaxed_in": "r²SCAN", "starting_structure": "a calculated one from the Alexandria database"}, "values": {"sites": {"Ir": {"isomer_shift_mm_per_s": 1.44, "quadrupole_splitting_mm_per_s": -1.63, "Vzz_1e21_V_per_m2": -9.35, "asymmetry": 0.9, "Vzz_axis": "at 65° to its shortest bond (to Cr)", "contact_hyperfine_field_T": null}}}, "ground_state": {"method": "r²SCAN", "program": "dft", "energy_above_hull_meV_per_atom": 139, "magnetic_order": "antiferromagnetic"}, "notes_on_the_results": {"notes": ["The parameters are for atoms at rest. Velocities are for the γ ray of 73 keV. The splitting has the sign of eQVzz, for the ground level's tabulated quadrupole moment Q of +751 mb (Stone, IAEA, INDC(NDS)-0833, 2021).", "At Ir the calculation gives a contact hyperfine field of size 24.8 T.", "By Löwdin's projections in the DFT code, Ir's d orbitals hold 8.02 electrons, and dxy + dx²−y² − (dxz + dyz)/2 − dz² is +0.06, with z along the axis of Vzz. These counts move charge from anions to cations, so they compare only between sites with like neighbours, and to about 0.03 electron. A positive imbalance makes Vzz more positive, but uneven p orbitals, which aren't counted, often outweigh it.", "The isomer shift is against Ir metal, from the density at the nucleus by a straight line that is fitted to the measured shifts of 7 sites. So few sites make the known error itself unsure, and five of them are complex ions, which we calculated in salts of our own choice.", "The remaining notes are on the crystal's structure and ground state.", "In its magnetic order, a distortion strains the crystal by up to 0.3% and shifts atoms by up to 0.04 Å, which is averaged out in the structure that is given."]}, "run_times": {"this_property": ["r²SCAN single point with electric field gradients (8 atoms, 3,780 k-points, spin-polarised): 1.9 min on 16 vCPUs (Intel Xeon).", "r²SCAN single point with electric field gradients on a coarser k-mesh as a check (8 atoms, 1,872 k-points, spin-polarised): 2.5 min on 16 vCPUs (Intel Xeon).", "r²SCAN single point (8 atoms, 2,048 k-points, spin-polarised): 3.5 min on 16 vCPUs (Intel Xeon).", "Together these used 2.1 vCPU-hours."]}}